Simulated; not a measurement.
{"formula": "Ba2MnWO6", "space_group": "Fm-3m", "property": "magnetic ordering temperature, exchange couplings and magnons", "method": {"name": "r²SCAN+U (U = 1.7 eV on Mn and 3 eV on W) fit to collinear orders' energies, with a classical Monte Carlo", "program": "The DFT code and UppASD 6.0.2", "known_error": "On oxides and fluorides with a U it was mostly too low, and came within a quarter of the measured ordering temperature for 7 of 9 in our first test but only 1 of 11 in a second, where it gave 0.1 to 2 times the measured one, and it was far too high for a ferromagnetic iodide."}, "notes": ["The couplings are from the energies of collinear orders, with the relaxed crystal held. 10 runs were made, in cells of up to 40 atoms. The k-meshes have 16 to 36 points.", "The Curie–Weiss temperature is much rougher than an ordering temperature, and can have the wrong sign where couplings compete.", "A coupling's neighbours are the number of such pairs that an atom of its first site has, on average.", "With the same couplings, quantum spins S would have mean-field and Curie–Weiss temperatures (S + 1)/S times as large as these classical ones.", "With a U the couplings and magnons may still be too strong. Classical spins order too low, which can hide that in the temperature.", "The values leave out spin–orbit coupling.", "The remaining notes are on the crystal's structure and ground state.", "In our tests on oxides of divalent Mn or Ni, the gap in r²SCAN with a U was mostly too narrow, by up to 1.8 eV.", "r²SCAN+U can choose the wrong magnetic order, or give one to a crystal that really has none."], "caution": "Some of these results are doubtful; see the notes after them.", "structure": {"cell": {"a": 8.222}, "sites": [["Ba", "8c", 0.25, 0.25, 0.25], ["Mn", "4a", 0, 0, 0], ["W", "4b", 0.5, 0.5, 0.5], ["O", "24e", 0.2656, 0, 0]], "relaxed_in": "r²SCAN+U (U = 1.7 eV on Mn and 3 eV on W)", "starting_structure": "a calculated one from the Materials Project"}, "values": {"neel_temperature_K": 8.9, "mean_field_temperature_K": 16, "curie_weiss_temperature_K": -51, "model_keeps_the_order": true, "magnon_bandwidth_meV": 3.4, "mean_spins_with_what_they_induce_μB": {"Mn": 5.0}, "chief_couplings": [{"pair": "Mn–Mn", "distance_Å": 5.81, "neighbours": 12, "spins": "half opposed", "J_meV": -0.76}, {"pair": "Mn–Mn", "distance_Å": 8.22, "neighbours": 6, "spins": "opposed", "J_meV": -0.67}]}, "measured": ["The measured magnetic order is antiferromagnetic, in a type II pattern, k = (1/2, 1/2, 1/2), at 2 K, by neutron diffraction, on a powder (Mutch et al., arXiv:1910.03963, 2019).", "The measured Néel temperature is 8 ± 1 K, by magnetic susceptibility, on a powder (Mutch et al., arXiv:1910.03963, 2019).", "The measured Weiss temperature is −63 K, from the magnetic susceptibility, on a powder (Mutch et al., arXiv:1910.03963, 2019).", "A real order can be non-collinear, or repeat over a longer distance than any of the few arrangements that are calculated.", "A measured Weiss temperature is the intercept of a fit, and depends on the range that is fitted and on the crystal field as well as on the exchange.", "Measured: Curie-Weiss temperature -64 K (double perovskite).", "Measured: Néel temperature 9 K (double perovskite)."], "ground_state": {"method": "r²SCAN+U", "program": "dft", "energy_above_hull_meV_per_atom": 0, "magnetic_order": "antiferromagnetic"}, "notes_on_the_results": {"notes": ["They are fitted to E = −Σ J e·e over pairs of unit vectors, so a positive J favours parallel spins. There are 2 couplings, out to 8.2 Å, which take in those of longer bonds. The fit misses the energies by 0.05 meV per spin, where those energies span 8.5 meV per spin.", "All of one atom's couplings add up to: Mn +4.01 meV. In such a sum each counts as positive where it favours this order. In the model, parallel spins lie 8.6 meV per spin above this order, with the structure held.", "In the model this order is stable against every small turn, so no spiral, canting or other order lies lower.", "The order's stiffness depends on distant couplings, which stand in for all longer ones, so the Monte Carlo's figure is rough. Couplings that oppose this order cancel 53% of those that favour it. The Monte Carlo's figure is sensitive to errors in that share.", "The magnons are from linear spin-wave theory without anisotropy, and long waves travel at 2.5 km/s in the fastest direction and 1.1 in the slowest. But the long waves depend too much on distant couplings for that to be given as a value."]}, "run_times": {"this_property": ["r²SCAN+U single point, 8 runs (spin-polarised): from 17 s (20 atoms, 36 k-points) to 2.1 min (40 atoms, 16 k-points) on 4 vCPUs, summing to 6.7 min.", "r²SCAN+U single point, 2 runs (40 atoms, 16 k-points, spin-polarised): 18 to 21 s each on 16 vCPUs (AMD EPYC).", "UppASD, classical Heisenberg Monte Carlo temperature scan with the model's ground state and spin waves (2 spins and 18 couplings per cell, supercells of some thousands of spins): 24 s on 16 vCPUs (AMD EPYC).", "Together these used 43 vCPU-minutes."]}}